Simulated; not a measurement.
{"material": "amorphous Si₇₃Mg₂₇ oxynitride with 73% N", "nominal_atomic_percent": {"Mg": 11.91, "N": 40.8, "O": 15.09, "Si": 32.2}, "how_its_cells_were_made": "The learned potential PET-MAD-S 1.6 cooled 6 melts of about 102 atoms (starting temperature 3600 to 4300 K) at 79 to 94 K/ps, with its pressure corrected to DFT's, to 45% of their starting temperature, and then to 300 K in a few ps. VASP, in r²SCAN+rVV10 without spin, then relaxed each glass's atoms and volume at 0 K. Springs kept the hot anions from pairing. So fast a quench leaves more disorder than a real glass has, and the composition may really crystallise or unmix.", "cells": 6, "density": {"method": "The volume that VASP's r²SCAN+rVV10 gave after the learned potential's quench.", "known_error": "It was 4% from the measured density (root mean square) in 45 oxide glasses and dense films.", "g_per_cm3": 2.95}, "thermal_conductivity": {"method": "Calculated by the harmonic theory of Allen and Feldman, in r²SCAN+rVV10 without spin, by our plane-wave PAW DFT code. That relaxed each cell's atoms again at its volume, to 0.003 eV/Å, and found its force constants by perturbation theory, at 500 eV and Γ. They were interpolated to 4×4×4 wavevectors, with the long-ranged forces of the Born charges. A mode's diffusivity sums its couplings to the others by the heat flux, and we gave that sum's delta function a Gaussian's standard deviation of 1.6 meV, which is four spacings of the lower half of the modes. The modes have Bose–Einstein statistics, and the structure is frozen at every temperature. Anharmonicity, the long free paths of sound waves, any electrons' heat and a film's interfaces are left out.", "known_error": "It usually reads low, and it failed its check on films. For about 55 bulk oxide glasses at room temperature, it gave a median 0.8 of the measured value, and 0.65 to 1.1 for eight in ten. About a quarter of those were measured as diffusivities, which we multiplied by our own heat capacities. For 19 oxide and nitride films the median was 0.8 too, but that range was 0.5 to 1.6, and it predicted the changes between one laboratory's films no better than assuming none. In–Zn and In–Ga–Zn oxides read 0.45 to 0.75, and no oxide of Hf or Zr could be checked. Other temperatures are nearly unchecked, and the cold values can be much lower still, as Si₃N₄'s was at 100 K.", "numerical_tests": "In tests on three to fourteen oxide cells each, other k-points, a higher cutoff or HSE06 moved the value at 300 K by under 2%. Twice the atoms moved Al₂O₃'s by 2%, and SiO₂'s by −1 ± 8%. VASP's force constants, with our own sum, agreed within 3% in two cells.", "cautions": ["Some of these results are doubtful; see the notes after them."], "at_300_k_w_per_m_k": 1.31, "its_standard_error_over_the_cells": 0.01, "by_cell_at_300_k_w_per_m_k": {"1": 1.33, "2": 1.35, "3": 1.3, "4": 1.27, "5": 1.27, "6": 1.33}, "thermal_diffusivity_at_300_k_mm2_per_s": 0.599, "by_temperature_w_per_m_k": {"100 K": 0.506, "150 K": 0.802, "200 K": 1.02, "250 K": 1.19, "300 K": 1.31, "400 K": 1.47, "500 K": 1.56, "600 K": 1.62}, "notes_on_the_results": {"cautions": ["In cells 1, 3 and 6, halving or doubling the Gaussian changes the value at 100 K by 12 to 15%."]}}, "minimum_thermal_conductivity": {"method": "Cahill and Pohl's formula, for comparison, with the speeds of sound from Voigt's averages of VASP's r²SCAN+rVV10 elastic constants. For those a learned potential proposed how the ions follow a strain.", "known_error": "For about 75 oxides and nitrides, the value at 300 K was a median 1.0 times the measured one, and 0.7 to 1.6 for eight in ten. Such cells' Young's moduli average about a fifth under the measured ones, so the speeds are probably a tenth low.", "longitudinal_and_transverse_speeds_km_per_s": [8.8, 5.02], "at_300_k_w_per_m_k": 1.5, "at_high_temperature_w_per_m_k": 2.1}, "thermodynamics": {"method": "Our harmonic sums over the same r²SCAN+rVV10 modes of our DFT code, at constant volume.", "known_error": "They weren't checked against measurements. They leave out anharmonicity, expansion, the glass transition and the configurational entropy.", "heat_capacity_j_per_g_k": {"100 K": 0.207, "150 K": 0.369, "200 K": 0.514, "250 K": 0.638, "300 K": 0.74, "400 K": 0.89, "500 K": 0.988, "600 K": 1.05}, "vibrational_entropy_at_300_k_j_per_k_and_mole_of_atoms": 12.0, "zero_point_energy_mev_per_atom": 102.0}, "vibrations": {"method": "Our sums over the same harmonic r²SCAN+rVV10 modes and Allen–Feldman diffusivities of our DFT code, with the cells pooled. A participation ratio is 1 where all atoms share a mode's energy equally.", "known_error": "They weren't checked against measurements. In four cells of various glasses, VASP's wavenumbers agreed within about 5 cm⁻¹ (root mean square). So small a cell describes the lowest band poorly, and overstates a localised mode's participation ratio.", "columns": ["per cent of the modes", "their mean diffusivity in mm²/s", "per cent of the conductivity at 300 K", "their mean participation ratio at Γ", "per cent of the infrared intensity at Γ, by the Born charges of every cell"], "by_wavenumber_per_cm": {"0 to 100": [2.0, 1.475, 8.2, 0.16, 0.4], "100 to 200": [9.6, 0.826, 21.2, 0.35, 1.6], "200 to 300": [13.0, 0.732, 23.7, 0.43, 2.4], "300 to 400": [13.6, 0.654, 19.9, 0.49, 3.8], "400 to 500": [12.5, 0.528, 12.8, 0.47, 8.0], "500 to 600": [9.6, 0.405, 6.4, 0.42, 7.9], "600 to 700": [7.6, 0.264, 2.7, 0.33, 6.8], "700 to 800": [7.8, 0.202, 1.6, 0.26, 15.8], "800 to 900": [8.3, 0.228, 1.6, 0.24, 20.4], "900 to 1000": [6.7, 0.235, 1.0, 0.19, 17.0], "1000 to 1100": [5.6, 0.243, 0.6, 0.14, 10.0], "1100 to 1200": [3.2, 0.198, 0.2, 0.07, 5.0], "1200 to 1300": [0.4, 0.037, 0.0, 0.03, 0.5], "1300 to 1400": [0.1, 0.047, 0.0, 0.02, 0.2]}}, "dielectric_response": {"method": "Perturbation theory in r²SCAN+rVV10 by our DFT code, on a shifted 2×2×2 mesh, with the ions' part from the harmonic modes at Γ. One soft mode can dominate that part in a cell, so these are medians over every cell.", "known_error": "These weren't themselves checked against measurements. In 356 oxide cells both constants were a median 2% above those of a method in VASP, whose static constant erred by about 25% against measured oxides. That one was 1.6 to 1.8 times too high for five of nine films with much La or Zr, and only 0.4 to 0.6 of the four highest measured constants, those of Nb₂O₅, SrTa₂O₆, LaLuO₃ and a bismuth borate.", "electronic_dielectric_constant": 3.66, "static_dielectric_constant": 9.61, "mean_born_charges_e": {"Mg": 2.12, "N": -2.36, "O": -2.02, "Si": 3.14}}, "run_times": ["r²SCAN+rVV10 relaxation, perturbation theory with a field and Allen–Feldman sums in our DFT code, 6 runs (100 to 104 atoms): 364 to 417 s each on 16 vCPUs (AMD EPYC)."]}